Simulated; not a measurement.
{"about": "The threshold displacement energy is the least kinetic energy that one atom of a crystal has to be given for a defect to be left behind. It decides which ions and electrons damage the crystal in plasma etching, ion implantation and electron microscopy, and it depends strongly on the direction of the kick.", "case": "C, bonded to 4 Si, in SiC (zinc blende structure), kicked in one direction (random direction 2, along [−0.08 −1 −0.75], 33° from pointing at a bonded neighbour)", "series": ["Displacing C, bonded to 4 Si, in SiC (zinc blende structure), as the kick's direction (indexed in cubic axes) changes", "Displacing an atom X, bonded to 4 A, in crystals AX of the zinc blende structure, with the kick's direction fixed (random direction 2, along [−0.08 −1 −0.75], 33° from pointing at a bonded neighbour), as the crystal changes"], "method": "Born–Oppenheimer molecular dynamics in r²SCAN, in VASP (plane waves to 400 eV, the PAW files Si_GW, C_GW_new, the Γ point alone, no spin, and Gaussian smearing of 0.1 eV), in a cell of 184 atoms at the lattice constants of r²SCAN. One atom of the relaxed crystal is given the kick, and our own velocity Verlet integrator moves the atoms on VASP's forces. Friction on the half of the atoms that lie farthest from the kick stands in for the rest of the crystal. A trajectory ends once every atom is back on a site of its own element, though not necessarily its first one, or once the damage has stopped changing. What is left is then relaxed, and counts as damage if an atom is still out of place and the cell lies over 0.5 eV above the perfect one. The kick is raised in strides of 20%, or more while no atom gets far, and the first stride that leaves damage is halved. Where an atom first went over 1.8 bonds and came back, at under two thirds of the threshold, the kicks 9.5% on either side are tried too.", "limits": "The nuclei are classical and start at rest, with no thermal or zero-point motion, which would blur the threshold. The electrons stay in their lowest state without spin, so excited states and doping play no part. The cell as a whole is neutral, though a vacancy and an interstitial in it can take opposite charges. Damage counts as lasting if it's still there at the end, however small the barrier to its healing, so much of it may not survive at room temperature. A stronger kick doesn't always leave more damage, and a narrow window of damage can be missed between the kicks that were tried, or below them.", "tests_of_the_method": "The cell's size, the friction and the rules for ending a trajectory were tested without DFT, on 180 thresholds in eight classical models of Si, diamond, SiC, GaN, CdTe, quartz and MgO, against longer runs in cells of about 4,000 atoms with no friction, and with the damage relaxed in both. Of the thresholds for any damage, 60% were the same and 86% within 20%, but 8% differed by over a factor of 1.5, and those for a vacancy and an interstitial did about as well. In the same models a search in steps of 9.5% found a lower window of damage in a tenth of the cases, a median 30% lower. The PAW files' errors at short range are from two free atoms' energy in r²SCAN, in VASP at 400 eV, less that with all electrons, in PySCF. Of 24 relaxed vacancy–interstitial pairs that were drawn at random (in Al2O3, AlN, GaAs, Ge, MgO, Si3N4, SiC, SiGe, SiO2), and run for 0.5 ps at about 250 K, 24 lasted. ", "lab_check": "In tetrahedral semiconductors this method passed its check against measurements. It sets r²SCAN's least threshold for a vacancy and an interstitial, over 10 to 16 directions, against one study's least threshold for each atom, as measured by irradiation with electrons: Si in Si, 10.4 against 12.9 eV (−19%, Loferski and Rappaport, Phys. Rev. 111, 432 (1958)); Ge in Ge, 9.52 against 14.5 eV (−34%, Loferski and Rappaport, Phys. Rev. 111, 432 (1958)); C in diamond, 31.1 against 35 eV (−11%, Phys. Rev. B 14, 3690 (1976)); C in SiC (3C), 18 against 21 eV (−14%, Limoge, C. R. Physique 9, 370 (2008)); As in GaAs, 10.4 against 10 eV (+4%, Barry et al., IEEE Trans. Nucl. Sci. 37, 1726 (1990)); P in InP, 10.4 against 8 eV (+30%, Massarani and Bourgoin, Phys. Rev. B 34, 2470 (1986)); Ga in GaN, 23.7 against 19 eV (+25%, IEEE Trans. Nucl. Sci. (2002)). The median error is 19%, against a pass mark of 25%. Of the 13 pairs whose measured values differ by a factor of 1.5 or more, 11 are in the right order, against a mark of 80%, and the error in their log ratios is 32% of those ratios' size, against a mark of 50%. Our rule for an empty site was changed after InP's first results had been seen. That is 7 of the 14 atoms that were planned, and the rest were left out for their cost and their little use in chips. Indium in InP wasn't among them, as its two measurements disagree (3 to 4 eV, and 6.7), but our 10.4 eV is at least 55% over both, and with 6.7 the pairs' order would just miss its mark. Our damage may be among any element and has to last only a picosecond or less, whereas a measurement is put down to one element, and sees only defects that last far longer.", "crystal_in_r²SCAN": {"name": "SiC (zinc blende structure)", "axes_in_which_directions_are_indexed_Å": {"a": [4.356, 0.0, 0.0], "b": [0.0, 4.356, 0.0], "c": [0.0, 0.0, 4.356]}, "volume_per_atom_Å³": 10.33, "masses_Da": {"Si": 28.08, "C": 12.01}, "shortest_distance_between_the_supercell's_images_Å": 13.4, "the_struck_atom's_bonds_Å": {"Si": [1.89, 1.89, 1.89, 1.89]}, "the_struck_atom's_Bader_charge": -2.74, "mean_Bader_charges": {"Si": 2.74, "C": -2.74}}, "direction": {"name": "random direction 2, along [−0.08 −1 −0.75], 33° from pointing at a bonded neighbour", "unit_vector": [-0.061, -0.8, -0.597], "atoms_near_its_line": [{"element": "Si", "ahead_Å": 0.15, "aside_Å": 1.88}, {"element": "Si", "ahead_Å": 1.59, "aside_Å": 1.02}, {"element": "C", "ahead_Å": 3.04, "aside_Å": 0.48}, {"element": "Si", "ahead_Å": 3.2, "aside_Å": 1.68}, {"element": "Si", "ahead_Å": 4.63, "aside_Å": 1.05}]}, "threshold_displacement_energy_in_r²SCAN": {"for_any_lasting_damage": {"eV": 28.4, "between_eV": [27.1, 29.7]}, "for_a_vacancy_and_an_interstitial": {"eV": 34.2, "between_eV": [32.6, 35.7]}, "about": "Each is the middle of the two kicks that it lies between. The second needs an empty site: one that is left over when as many sites as possible are each given an atom of their own, within 0.8 of their shortest bond, or 0.65 for an atom of another element that has a nearer site. The second is usually sought up to three times the first, or 153 eV. The first also counts switched bonds and swapped atoms, if they cost over 0.5 eV. Either counts damage among any of the crystal's elements, and not only the struck one."}, "kicks_tried_in_r²SCAN": [{"kick_eV": 11.9, "outcome": "no damage: the crystal healed", "farthest_move_of_the_struck_atom_Å": 1.23, "most_kinetic_energy_of_another_atom_eV": 2.3, "fs": 109, "steps": 66, "drift_in_energy_as_percent_of_the_kick": 1.0}, {"kick_eV": 14.3, "outcome": "no damage: the crystal healed", "farthest_move_of_the_struck_atom_Å": 1.48, "most_kinetic_energy_of_another_atom_eV": 2.7, "fs": 231, "steps": 136, "drift_in_energy_as_percent_of_the_kick": 1.9}, {"kick_eV": 17.2, "outcome": "no damage: the crystal healed", "farthest_move_of_the_struck_atom_Å": 2.02, "most_kinetic_energy_of_another_atom_eV": 3.2, "fs": 207, "steps": 91, "drift_in_energy_as_percent_of_the_kick": 0.3}, {"kick_eV": 20.6, "outcome": "no damage: the crystal healed", "farthest_move_of_the_struck_atom_Å": 2.9, "most_kinetic_energy_of_another_atom_eV": 3.7, "fs": 160, "steps": 89, "drift_in_energy_as_percent_of_the_kick": -0.2}, {"kick_eV": 24.8, "outcome": "no damage: the crystal healed", "farthest_move_of_the_struck_atom_Å": 3.23, "most_kinetic_energy_of_another_atom_eV": 4.2, "fs": 168, "steps": 96, "drift_in_energy_as_percent_of_the_kick": 0.1}, {"kick_eV": 27.1, "outcome": "no damage: the crystal healed", "farthest_move_of_the_struck_atom_Å": 3.74, "most_kinetic_energy_of_another_atom_eV": 4.5, "fs": 292, "steps": 144, "drift_in_energy_as_percent_of_the_kick": -0.1}, {"kick_eV": 29.7, "outcome": "damage with no empty site (atoms between sites or sharing one: 1 C)", "farthest_move_of_the_struck_atom_Å": 3.91, "most_kinetic_energy_of_another_atom_eV": 4.7, "stored_energy_eV": 6.41, "fs": 411, "steps": 182, "drift_in_energy_as_percent_of_the_kick": 0.2}, {"kick_eV": 32.6, "outcome": "no damage: the crystal healed, after 2 C atoms had changed places", "farthest_move_of_the_struck_atom_Å": 4.11, "most_kinetic_energy_of_another_atom_eV": 5.0, "fs": 288, "steps": 143, "drift_in_energy_as_percent_of_the_kick": -0.1}, {"kick_eV": 35.7, "outcome": "damage (empty sites: 1 C; atoms between sites or sharing one: 2 C)", "farthest_move_of_the_struck_atom_Å": 5.48, "most_kinetic_energy_of_another_atom_eV": 5.7, "stored_energy_eV": 11.71, "fs": 288, "steps": 138, "drift_in_energy_as_percent_of_the_kick": -0.2}], "course_of_the_weakest_damaging_kick_in_r²SCAN": {"kick_eV": 29.7, "columns": ["fs", "the struck atom's distance from its site, Å", "its kinetic energy, eV", "the cell's potential energy, eV"], "rows": [[2.58, 0.55, 25.08, 4.56], [3.63, 0.75, 20.66, 8.77], [4.73, 0.94, 16.51, 12.13], [7.28, 1.3, 15.45, 9.9], [10.84, 1.78, 13.24, 11.6], [16.28, 2.42, 6.39, 18.35], [24.18, 2.89, 3.81, 18.18], [36.8, 3.51, 1.86, 23.63], [54.89, 3.88, 0.38, 23.48], [82.52, 3.48, 0.63, 19.72], [121.45, 2.99, 0.08, 22.05], [181.05, 3.11, 0.45, 19.23], [270.43, 3.45, 0.07, 16.71], [404.94, 3.34, 0.2, 14.08]], "highest_potential_energy": {"eV": 23.96, "as_percent_of_the_kick": 81, "fs": 40.9, "the_struck_atom's_distance_from_its_site_Å": 3.69}, "most_kinetic_energy_of_another_atom": {"element": "Si", "eV": 4.75, "fs": 8.7}, "closest_approaches_Å": {"C–C": 1.2, "C–Si": 1.29, "Si–Si": 2.18}, "error_of_the_PAW_files_for_two_free_atoms_that_close_as_percent_of_the_kick": {"C–C": 0.1, "C–Si": 0.0}}, "what_it_leaves_in_r²SCAN": {"kick_eV": 29.7, "the_struck_atom_ends": "on another site of its own element, 2.9 Å from its start", "empty_sites": [], "atoms_out_of_place": 1, "those_atoms": [{"atom": "another C (number 145)", "moved_Å": 1.99, "nearest_site": "C", "from_that_site_Å": 1.16, "neighbours_Å": [["C", 1.73], ["Si", 1.74], ["Si", 1.97], ["Si", 1.97]]}], "atoms_that_took_a_like_atom's_site": 1, "stored_energy_eV": 6.41, "stored_as_percent_of_the_kick": 22}, "what_the_weakest_kick_that_empties_a_site_leaves_in_r²SCAN": {"kick_eV": 35.7, "the_struck_atom_ends": "sharing a site of C with an atom of C, 4.8 Å from its start", "empty_sites": [{"element": "C", "from_the_struck_atom's_site_Å": 0.0}], "atoms_out_of_place": 2, "those_atoms": [{"atom": "the struck C (number 1)", "moved_Å": 4.81, "nearest_site": "C", "from_that_site_Å": 0.92, "from_the_nearest_empty_site_or_its_periodic_image_Å": 4.81, "shares_that_site_with_number": 181, "neighbours_Å": [["C", 1.37], ["Si", 1.72], ["Si", 1.9]]}, {"atom": "another C (number 181)", "moved_Å": 0.52, "nearest_site": "C", "from_that_site_Å": 0.52, "from_the_nearest_empty_site_or_its_periodic_image_Å": 5.38, "shares_that_site_with_number": 1, "neighbours_Å": [["C", 1.37], ["Si", 1.85], ["Si", 1.86], ["Si", 1.9]]}], "atoms_that_took_a_like_atom's_site": 0, "stored_energy_eV": 11.71, "stored_as_percent_of_the_kick": 33}, "energies_by_method": {"about": "Single points in VASP, without spin, on the r²SCAN structures from the kick of 29.7 eV, each less the perfect cell's energy in the same method. They show how far the methods agree on the energies behind the threshold, and aren't thresholds themselves.", "potential_energy_of_its_highest_frame": {"r²SCAN": {"eV": 23.96}, "PBEsol": {"eV": 21.97, "percent_over_r²SCAN": -8.3}, "RPBE": {"eV": 22.5, "percent_over_r²SCAN": -6.1}, "HSE06": {"eV": 24.48, "percent_over_r²SCAN": 2.2}, "with_other_settings": {"r²SCAN on four k-points": {"eV": 23.83, "percent_over_r²SCAN": -0.5}, "r²SCAN at 900 eV, with the PAW files Si_GW, C_h_GW": {"eV": 23.99, "percent_over_r²SCAN": 0.1}}, "the_methods_agree_on_its_sign": true}, "energy_stored_in_the_relaxed_damage": {"r²SCAN": {"eV": 6.41}, "PBEsol": {"eV": 5.76, "percent_over_r²SCAN": -10.2}, "RPBE": {"eV": 5.94, "percent_over_r²SCAN": -7.4}, "HSE06": {"eV": 6.32, "percent_over_r²SCAN": -1.5}, "with_other_settings": {"r²SCAN on four k-points": {"eV": 6.44, "percent_over_r²SCAN": 0.5}, "r²SCAN at 900 eV, with the PAW files Si_GW, C_h_GW": {"eV": 6.43, "percent_over_r²SCAN": 0.3}}, "the_methods_agree_on_its_sign": true}, "spin": "In r²SCAN, a start from parallel moments on the atoms around the damage finds no lower state with spin."}, "projectiles_from_r²SCAN's_threshold_for_any_damage": {"about": "The least energy with which each could hand a free atom of this element 28.4 eV, in one head-on collision. These aren't a real ion's thresholds: it loses energy on its way in and pushes on several atoms at once, but in a compound can hand on more by way of another element's atom.", "ions_eV": {"H": 99.4, "He": 37.9, "B": 28.5, "F": 29.9, "Ar": 39.9, "As": 59.6, "Xe": 92.5}, "electron_keV": 137.0}, "repeats": [{"method": "r²SCAN in a larger cell, of 336 atoms", "about": "Its search began at the main one's two deciding kicks, and has the same steps of 9.5%, so a smaller change may not show. Even two runs of one kick with the same settings can end differently, as tiny differences grow, so a change needn't come from what was altered.", "percent_over_the_main_one": -8, "kicks_that_left_no_damage_eV": [22.6, 24.8, 29.7], "kicks_that_left_damage_eV": [27.1]}], "structures": {"about": "Lengths are in Å, positions are Cartesian, and atoms are counted from 0.", "primitive_cell": {"symbols": ["Si", "C"], "cell": [[0.0, 2.178, 2.178], [2.178, 0.0, 2.178], [2.178, 2.178, 0.0]], "positions": [[4.3559, 4.3559, 4.3559], [1.089, 1.089, 1.089]]}, "struck_atom_of_the_primitive_cell": 1, "supercell_in_primitive_vectors": [[5, -2, -3], [3, 3, -2], [4, -2, 2]], "struck_atom_of_the_supercell": {"number": 1, "starts_at": [1.089, 1.089, 1.089]}, "supercell_after_the_kick_of_29.7_eV": {"symbols": ["Si", "C", "Si", "C", "Si", "C", "Si", "C", "Si", "C", "Si", "C", "Si", "C", "Si", "C", "Si", "C", "Si", "C", "Si", "C", "Si", "C", "Si", "C", "Si", "C", "Si", "C", "Si", "C", "Si", "C", "Si", "C", "Si", "C", "Si", "C", "Si", "C", "Si", "C", "Si", "C", "Si", "C", "Si", "C", "Si", "C", "Si", "C", "Si", "C", "Si", "C", "Si", "C", "Si", "C", "Si", "C", "Si", "C", "Si", "C", "Si", "C", "Si", "C", "Si", "C", "Si", "C", "Si", "C", "Si", "C", "Si", "C", "Si", "C", "Si", "C", "Si", "C", "Si", "C", "Si", "C", "Si", "C", "Si", "C", "Si", "C", "Si", "C", "Si", "C", "Si", "C", "Si", "C", "Si", "C", "Si", "C", "Si", "C", "Si", "C", "Si", "C", "Si", "C", "Si", "C", "Si", "C", "Si", "C", "Si", "C", "Si", "C", "Si", "C", "Si", "C", "Si", "C", "Si", "C", "Si", "C", "Si", "C", "Si", "C", "Si", "C", "Si", "C", "Si", "C", "Si", "C", "Si", "C", "Si", "C", "Si", "C", "Si", "C", "Si", "C", "Si", "C", "Si", "C", "Si", "C", "Si", "C", "Si", "C", "Si", "C", "Si", "C", "Si", "C", "Si", "C", "Si", "C", "Si", "C", "Si", "C"], "cell": [[-10.8899, 4.3559, 6.5339], [2.178, 2.178, 13.0678], [0.0, 13.0678, 4.3559]], "positions": [[4.36, 4.36, 4.37], [3.1, -0.92, 0.78], [4.35, 6.55, 6.53], [1.09, 3.36, 3.38], [4.22, 11.01, 6.5], [1.09, 7.62, 3.26], [2.18, 6.54, 8.72], [-1.11, 3.29, 5.47], [4.34, 8.73, 8.7], [1.08, 5.48, 5.48], [4.37, 6.51, 10.89], [1.08, 3.28, 7.63], [0.0, 8.72, 8.73], [-3.27, 5.46, 5.44], [2.14, 10.92, 8.73], [-1.09, 7.63, 5.45], [4.32, 13.1, 8.73], [1.09, 9.82, 5.42], [2.18, 8.69, 10.9], [-1.09, 5.46, 7.64], [4.35, 10.89, 10.89], [1.09, 7.64, 7.64], [4.36, 8.69, 13.06], [1.11, 5.43, 9.81], [-2.18, 8.7, 10.9], [-5.47, 5.45, 7.61], [-0.02, 10.88, 10.91], [-3.27, 7.62, 7.63], [2.16, 13.07, 10.9], [-1.08, 9.8, 7.63], [4.36, 15.25, 10.91], [1.01, 12.01, 7.7], [0.02, 8.69, 13.07], [-3.27, 5.44, 9.81], [2.17, 10.87, 13.04], [-1.08, 7.62, 9.82], [4.36, 13.05, 13.04], [1.08, 9.8, 9.82], [2.18, 8.71, 15.24], [-1.05, 5.41, 11.99], [4.36, 10.86, 15.21], [1.12, 7.59, 11.99], [4.35, 8.72, 17.43], [1.16, 5.38, 14.2], [-4.36, 10.89, 10.89], [-7.64, 7.59, 7.63], [-2.22, 13.08, 10.92], [-5.45, 9.79, 7.62], [-0.02, 15.27, 10.91], [-3.27, 11.97, 7.63], [2.17, 17.46, 10.92], [-1.19, 14.15, 7.73], [-4.35, 8.71, 13.07], [-7.66, 5.52, 9.88], [-2.19, 10.9, 13.07], [-5.45, 7.62, 9.81], [-0.02, 13.07, 13.06], [-3.27, 9.79, 9.81], [2.18, 15.25, 13.06], [-1.14, 11.96, 9.86], [4.37, 17.43, 13.05], [1.06, 14.18, 9.83], [-2.15, 8.71, 15.22], [-5.45, 5.45, 11.99], [0.0, 10.89, 15.23], [-3.25, 7.61, 11.99], [2.16, 13.02, 15.16], [-1.09, 9.79, 12.0], [4.39, 15.22, 15.17], [1.08, 11.98, 11.98], [0.0, 8.73, 17.42], [-3.25, 5.43, 14.14], [2.18, 10.9, 17.41], [-1.05, 7.6, 14.15], [4.34, 13.03, 17.29], [1.09, 9.79, 14.15], [2.17, 8.74, 19.62], [-1.08, 5.45, 16.33], [4.34, 10.91, 19.59], [1.09, 7.64, 16.34], [-4.41, 13.12, 13.06], [-7.62, 9.8, 9.81], [-2.19, 15.26, 13.08], [-5.45, 11.97, 9.8], [0.01, 17.43, 13.08], [-3.31, 14.16, 9.84], [-4.36, 10.91, 15.22], [-7.61, 7.66, 12.04], [-2.19, 13.08, 15.24], [-5.44, 9.8, 11.98], [0.03, 15.23, 15.26], [-3.31, 12.0, 11.99], [2.21, 17.4, 15.25], [-1.11, 14.17, 11.98], [-2.17, 10.9, 17.41], [-5.43, 7.62, 14.16], [0.02, 13.08, 17.42], [-3.26, 9.8, 14.15], [2.33, 15.1, 17.38], [-1.1, 11.99, 14.15], [4.51, 17.28, 17.38], [1.08, 14.15, 14.13], [0.0, 10.9, 19.61], [-3.22, 7.63, 16.28], [2.19, 13.08, 19.62], [-1.09, 9.81, 16.32], [3.91, 15.69, 19.94], [1.09, 11.98, 16.31], [-4.38, 17.44, 13.07], [-7.61, 14.12, 9.74], [-2.18, 19.61, 13.08], [-5.41, 16.33, 9.75], [-4.39, 15.26, 15.23], [-7.63, 11.99, 11.98], [-2.17, 17.42, 15.25], [-5.53, 14.23, 11.97], [0.02, 19.58, 15.26], [-3.28, 16.35, 11.99], [-4.36, 13.07, 17.41], [-7.62, 9.82, 14.17], [-2.18, 15.24, 17.41], [-5.46, 12.01, 14.15], [0.06, 17.38, 17.45], [-3.29, 14.18, 14.15], [2.22, 19.54, 17.45], [-1.07, 16.33, 14.17], [-4.36, 10.88, 19.6], [-7.61, 7.62, 16.31], [-2.18, 13.06, 19.6], [-5.43, 9.82, 16.3], [0.0, 15.25, 19.62], [-3.27, 11.99, 16.32], [2.19, 17.41, 19.85], [-1.08, 14.16, 16.33], [4.35, 19.59, 19.62], [1.18, 16.29, 16.37], [-2.18, 10.88, 21.79], [-5.34, 7.63, 18.34], [-0.01, 13.06, 21.79], [-3.26, 9.81, 18.49], [2.09, 15.24, 21.87], [-1.08, 11.99, 18.51], [4.35, 17.5, 21.87], [1.13, 14.17, 18.51], [-4.36, 19.6, 15.26], [-9.01, 17.73, 11.68], [-4.36, 17.42, 17.42], [-7.67, 14.21, 14.14], [-2.15, 19.58, 17.42], [-5.51, 16.38, 14.14], [-4.35, 15.23, 19.59], [-7.62, 11.97, 16.34], [-2.16, 17.41, 19.59], [-5.46, 14.16, 16.32], [0.04, 19.58, 19.61], [-3.28, 16.33, 16.32], [-4.36, 13.06, 21.78], [-7.58, 9.71, 18.55], [-2.18, 15.24, 21.78], [-5.44, 11.97, 18.51], [-0.05, 17.44, 21.83], [-3.26, 14.15, 18.5], [2.16, 19.66, 21.83], [-1.07, 16.32, 18.51], [-4.33, 19.59, 19.58], [-7.64, 16.34, 16.35], [-4.34, 17.41, 21.75], [-7.62, 14.14, 18.5], [-2.15, 19.61, 21.75], [-5.44, 16.32, 18.5], [-4.37, 15.25, 23.94], [-7.61, 11.97, 20.69], [-2.2, 17.44, 23.96], [-5.44, 14.13, 20.67], [-0.01, 19.62, 23.98], [-3.25, 16.32, 20.67], [-4.3, 21.81, 21.69], [-7.62, 18.51, 18.51], [-4.31, 19.63, 23.83], [-7.62, 16.29, 20.64], [-2.18, 21.79, 23.95], [-5.42, 18.49, 20.64], [-4.38, 21.77, 26.15], [-7.62, 18.41, 22.7]]}}, "notes_on_the_results": {"doubts": ["The damage at 29.7 eV lies in a narrow window, since the next stronger kick that was tried, 32.6 eV, left none."]}, "run_times": ["r²SCAN relaxation of the crystal's own cell in VASP (2 atoms): 40 s on 16 vCPUs (AMD EPYC).", "r²SCAN relaxation in VASP, 2 runs (184 to 336 atoms): 498 to 731 s each on 32 vCPUs (AMD EPYC).", "a leg of a r²SCAN trajectory in VASP, 35 runs (184 to 336 atoms): 339 to 7,766 s each on 32 vCPUs (AMD EPYC, Intel Xeon).", "r²SCAN relaxation after a trajectory, in VASP, 3 runs (184 to 336 atoms): 439 to 1,453 s each on 32 vCPUs (AMD EPYC, Intel Xeon).", "single points in VASP (r²SCAN, PBEsol, RPBE), 3 runs (184 atoms): 202 to 246 s each on 32 vCPUs (AMD EPYC, Intel Xeon).", "single point in VASP (r²SCAN), 7 runs (184 atoms): 234 to 503 s each on 32 vCPUs (AMD EPYC, Intel Xeon).", "single points in VASP (r²SCAN, HSE06), 3 runs (184 atoms): 922 to 1,257 s each on 32 vCPUs (AMD EPYC).", "r²SCAN single point in VASP, with Bader's charges by critic2 (184 atoms): 180 s on 32 vCPUs (AMD EPYC)."]}